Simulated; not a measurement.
{"property": "binding of a point defect to a dislocation", "host": "SiC", "host_structure": "4H", "dislocation": "Frank partial of vacancy type", "burgers_vector": "1/4[0001], 2.52 Å long", "line": "⟨11-20⟩", "fault_plane": "(0001)", "core": "Si core", "form": "a bonding that a classical potential proposed, split or spread over 6 Å", "defect": "Si vacancy", "series": ["Substitutes for Si, and its vacancy, at the Frank partial of vacancy type (Si core) in 4H-SiC, by defect", "Si vacancy at the dislocations of 4H-SiC, by dislocation"], "definition": "The defect's energy in the perfect crystal less that at its best place found at the core, each over the same cell without it, so that a positive value means attraction. The defect is defined by the atoms added and removed, and may take any shape. The main value has the Fermi level at the middle of each method's own gap, and on each side the charge that HSE06 makes stable there, among those found. The cores' own bands keep their filling.", "cell": "A periodic cell of 720 atoms, 12.3 Å long along the line, has two straight dislocations of opposite sign, joined by a ribbon of Frank stacking fault. Each lies 16 Å from the nearest other, and the cell was strained to cancel its mean stress, except along the line. The two cores are chemically unlike. One dislocation takes the defect.", "method": "Plane-wave PAW DFT in our DFT code, at 0 K, with no vibrations or spin–orbit coupling. Every run has a cutoff of 330 eV (the middle of its fade, and below the program's default for many elements) and Gaussian smearing of 0.01 eV. r²SCAN relaxed the structures, at its own lattice. The values in HSE06 and a dielectric-dependent r²SCAN hybrid (15.1% exact exchange, which is 1/ε∞ in r²SCAN) are single points on those. Each supercell's energy follows our DFT code's search for lower electronic states, magnetic ones included. The reference is a perfect supercell of 768 atoms with the same length along the line. Forces are under 0.02 eV/Å, at the k-point (¼, ¼, ¼). Charged cells have Kumagai and Oba's correction, with r²SCAN's static permittivity (a mean of 10.0), and the two cells are aligned by the potential at the atoms farthest from the cores. A charge counts only where our own test finds its carriers bound to the defect, and not spread through the cell or along a core. A carrier that only a hybrid's own relaxation would trap is missed.", "search": "At the core the learned potential PET-MAD made 58 relaxations, from unlike sites and from random leaps. At each charge of the main search another learned potential relaxed 38 starts. In 188 more in all, a neighbour had filled the vacancy. DFT relaxed 36 structures: the lowest of those and some sites picked for their strain or bonding, and at other charges its own lowest and some with a bond opened. The perfect crystal was searched likewise, with 23 in DFT.", "known_errors": "This kind of calculation missed its small check against measurements. In Si, r²SCAN binds neutral O 44% and neutral B 90% more strongly than measured, and neutral Au 53% more weakly, though measurements average over sites. A weaker check of sites, mostly against images of nitride alloys, passed with 9 of 10: in eight cases in GaN, AlN and diamond (four from one experiment) r²SCAN puts the solute on the observed side of the core, as its size alone would, and in GaN it picks the dislocation that gathers more Al, but not the one that gathers more Mg. Binding energies in other hosts, and the charge levels, are unchecked. In 15 repeats, a cell with 1.8 times the atoms changed r²SCAN's binding by 0.025 eV (3%) on average, and by up to 0.08 eV (20%) for a charged dopant in GaAs. In 5, a longer line changed it by 0.016 eV (1%) on average. In 29 random cases, two searches from different seeds, one twice as wide and neither with exchanges of atoms, gave main values within 0.05 eV in 25. For a vacancy and an interstitial in SiC they differed by 0.6 and 0.7 eV (19 and 66%). In 6 cases the energy at some charge differed by over 0.1 eV, so the other charges and the levels are less sure. On 67 bindings in 14 semiconductors, r²SCAN in VASP differed by 0.024 eV (2%) on average, and at most by 0.18 eV (43%), for Cu in InP. That leaves out five in which VASP ended in another spin state, and those in which it gave no value. In 58 tests of r²SCAN, PBEsol and RPBE on small cells, these settings gave forces within 0.5% of those at 600 eV with the default cores.", "charge": {"at_the_core": 1, "in_the_perfect_crystal": 1}, "charge_levels": {"about": "Transitions between the charges that count, in eV above the perfect crystal's valence edge, so with no shallow, hydrogen-like ones. HSE06 has only the charges that r²SCAN makes stable in or near its gap, at the core or in the crystal. The core's are given only within the window in which the clean core stays neutral, as judged by the clean array's bands and by opening a bond to trap two carriers.", "r²SCAN": {"crystal's_gap": 2.61, "in_the_perfect_crystal": {"+2/+1": 0.93, "+1/−1": 1.42, "−1/−2": 2.01, "−2/−3": 2.33}, "window": [0.57, 1.74], "at_the_core": {"+2/+1": 0.81, "+1/0": 1.31, "0/−1": 1.55}, "binding_eV_with_the_Fermi_level_at_the_window's_ends": [3.5, 3.62]}, "HSE06": {"crystal's_gap": 3.14, "in_the_perfect_crystal": {"+2/+1": 1.32, "+1/−1": 2.05, "−1/−2": 2.41, "−2/−3": 2.68}, "window": [0.59, 2.27], "at_the_core": {"+2/+1": 1.19, "+1/0": 1.71, "0/−2": 2.15}, "binding_eV_with_the_Fermi_level_at_the_window's_ends": [3.38, 3.87]}}, "structures_in_r²SCAN": {"about": "Of the main states. Atoms are given in Å from the middle of the defect, with z along the line, and at the core y normal to (0001). The crystal's nearest neighbours are 1.89 Å apart.", "clean_core": {"period_ang": 3.08, "in_6.16_ang_of_line": {"rings_of_3_4_5_or_7_atoms": {"5": 6, "7": 10}, "atoms_without_their_four_usual_neighbours": {"Si bonded to 3 C and 1 Si": 8}}, "shortest_and_longest_bonds_ang": {"Si–C": [1.82, 2.07], "Si–Si": [2.26, 2.51]}, "least_and_greatest_bond_angle_deg": [85, 136]}, "at_the_core": {"ang_from_the_core's_middle": 0.8, "side": "level with its middle", "nearest_atoms": "3 Si at 1.51–2.05 Å from the defect's middle", "moment_added_to_the_cell_muB": 1.0, "charge_correction_eV": 0.08, "shape": "An atom of the other element has filled the vacancy, which leaves an antisite and a vacancy of that element.", "atoms": ["Si -0.23 0.55 1.39", "Si -1.24 -1.41 0.35", "Si 2.02 0.15 0.33", "C -1.09 1.07 -2.12", "C -0.60 2.38 -1.46", "C -0.20 0.16 -2.95", "C -0.52 2.43 1.65", "C 2.16 2.09 0.21", "C -2.13 -1.85 -1.26", "C 2.72 -0.71 -1.29", "C 0.11 -0.11 3.14", "Si 1.26 2.78 -1.34", "Si 0.23 -3.33 0.30", "Si -1.07 -1.51 -2.81", "Si 1.84 0.12 -2.85"]}, "in_the_perfect_crystal": {"nearest_atoms": "3 Si + 1 C at 1.90–2.35 Å from the defect's middle", "moment_added_to_the_cell_muB": 1.0, "charge_correction_eV": 0.08, "shape": "An atom of the other element has filled the vacancy, which leaves an antisite and a vacancy of that element.", "atoms": ["Si 1.77 0.69 0.00", "Si -0.89 0.69 1.54", "Si -0.89 0.69 -1.55", "C 0.00 -2.35 0.00", "C 1.56 -2.54 0.00", "C -0.78 -2.53 1.36", "C -0.78 -2.54 -1.36", "C 2.61 0.00 -1.52", "C 2.61 0.00 1.52", "C -2.62 0.00 1.51", "C -2.62 0.00 -1.51", "C 0.01 0.00 -3.04", "C 0.01 0.00 3.04", "C 1.76 2.54 0.00", "C -0.88 2.54 1.53", "C -0.88 2.54 -1.53"]}}, "run_times": ["r²SCAN relaxation of the host alone in the dipole's cell, with a search for lower electronic states, in our DFT code (720 atoms): 504 s on 16 vCPUs (AMD EPYC).", "a search of a defect's sites and shapes, with the learned potential PET-MAD, 2 runs (720 to 768 atoms): 311 to 608 s each on 16 vCPUs (AMD EPYC).", "r²SCAN relaxation of the defect in the dipole's cell, with a search for lower electronic states, in our DFT code, 9 runs (719 atoms): 1,516 to 8,188 s each on 16 vCPUs (AMD EPYC, Intel Xeon).", "relaxations with a learned potential, and not DFT, 24 runs (719 to 767 atoms): 4 to 16 s each on one shared H100.", "r²SCAN relaxation of the defect in the dipole's cell, with a search for lower electronic states, in our DFT code, 27 runs (719 atoms): 28 to 178 s each on one H100.", "HSE06 single point of the defect in the dipole's cell, with a search for lower electronic states, in our DFT code, 6 runs (719 atoms): 41 to 64 s each on one H100.", "HSE06 single point of the host alone in the dipole's cell, with a search for lower electronic states, in our DFT code (720 atoms): 39 s on one H200.", "r²SCAN relaxation of carriers that the clean core traps, in the dipole's cell, with a search for lower electronic states, in our DFT code, 2 runs (720 atoms): 547 to 781 s each on 16 vCPUs (AMD EPYC).", "HSE06 single point of carriers that the clean core traps, in the dipole's cell, with a search for lower electronic states, in our DFT code (720 atoms): 39 s on one H200.", "dielectric-dependent r²SCAN hybrid single point of the defect in the dipole's cell, with a search for lower electronic states, in our DFT code (719 atoms): 59 s on one H100.", "dielectric-dependent r²SCAN hybrid single point of the host alone in the dipole's cell, with a search for lower electronic states, in our DFT code (720 atoms): 57 s on one H200.", "r²SCAN relaxation of the host alone in the perfect supercell, with a search for lower electronic states, in our DFT code (768 atoms): 617 s on 16 vCPUs (AMD EPYC).", "r²SCAN relaxation of the defect in the perfect supercell, with a search for lower electronic states, in our DFT code, 7 runs (767 atoms): 2,931 to 5,392 s each on 16 vCPUs (AMD EPYC, Intel Xeon).", "r²SCAN relaxation of the defect in the perfect supercell, with a search for lower electronic states, in our DFT code, 16 runs (767 atoms): 26 to 159 s each on one H100.", "HSE06 single point of the defect in the perfect supercell, with a search for lower electronic states, in our DFT code, 5 runs (767 atoms): 45 to 72 s each on one H100.", "HSE06 single point of the host alone in the perfect supercell, with a search for lower electronic states, in our DFT code (768 atoms): 44 s on one H200.", "dielectric-dependent r²SCAN hybrid single point of the defect in the perfect supercell, with a search for lower electronic states, in our DFT code (767 atoms): 64 s on one H100.", "dielectric-dependent r²SCAN hybrid single point of the host alone in the perfect supercell, with a search for lower electronic states, in our DFT code (768 atoms): 69 s on one H200."]}